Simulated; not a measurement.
{"material": "amorphous Ga₁O₁.₂₉N₀.₁₄ on monolayer WS₂", "family": "amorphous insulators on monolayer channels", "design": {"channel": "WS2", "host": "Ga", "guest": null, "share": 0.3, "nitrogen": 0.1}, "what": "one periodic stack of amorphous Ga₁O₁.₂₉N₀.₁₄ and monolayer WS₂, with two interfaces", "formula": "Ga57W12H8N9O76S24", "method": "A stack is periodic, with one perfect trigonal prismatic sheet of 12 formula units between the two faces of a film of the insulator. The film was melted and quenched alone by the learned potential PET-MAD, with every mass set to 25 u, and four hydrogens on each face, which extra anions balance (two H₂O in an oxide). Restraints kept it within 21 Å, the anions apart, and each hydrogen on an anion near its face. That potential, with D3's dispersion, laid the sheet on the film and set the stack's height. Then r²SCAN+rVV10 relaxed its atoms for up to about eight steps at Γ, and r²SCAN at one other k-point lined up the sheet and the film's middle by the potentials at their atoms. The insulator's edges are medians over 6 cells of the glass alone, which PET-MAD quenched and r²SCAN relaxed. They are from PBE0 with 1/ε∞ of exact exchange, in one snapshot of PET-MAD's zero-point and 300 K vibrations. The sheet is cut from the 2H crystal, as r²SCAN+rVV10 relaxes that. Its edges are the free sheet's in HSE06, each moved as spin–orbit coupling moves r²SCAN's. The code is our DFT code, but for the crystal, the spin–orbit shifts and the glass's ε∞, which are VASP's.", "check_against_measurements": {"summary": "This method failed its check, against 20 barriers for holes by photoemission on MoS₂ and WS₂ of one or more layers. A change of insulator was 1.31 eV off (root mean square), where 0.5 was allowed and predicting no change gives 1.28. The values were 1.0 eV off, and the worst, one each of TiO₂ and ZnO, 2.5 eV. Three changes of channel on silica were 0.95 eV off, against 0.57. Six conduction edges by internal photoemission were from 0.4 eV too low to 1.4 eV too high. These figures are from before hydrogen was tethered to the anions in the melt. The channel's gap, which the barrier for electrons subtracts, is unchecked, as are the density, the permittivity and the bonds.", "properties": {}}, "caveats": ["The barriers rest on the dipoles of the film's faces, which the potential and the assumed amount of hydrogen set, and the standard errors leave that out. The potential feels no long-range field, and nothing keeps a film unpolarised. So a stack's barriers are for the film's middle, between faces whose own can differ by 2 eV. An insulator that is grown on a sheet may meet it quite differently, and its screening of the sheet's gap isn't included.", "A stack has a gap if r²SCAN gives it over 0.3 eV at its one k-point. The others are averaged in, and the mean is unsound if they are the majority.", "By our own rule, a cell is partly crystallised if its cations' strongest Bragg peak is over half a perfect crystal's. Glassy ones have 0.15 to 0.4 of it, and some lie between.", "The hybrid's gaps of these glasses can miss those of real films by about 2 eV either way. Silica's is 9.9 eV against a measured 8.9 (Afanas'ev and Stesmans, 2000).", "The quick quench leaves defects in some films, such as molecules of water, or silicon with under four anions."], "this_stack": {"electron_barrier_ev": 0.363, "hole_barrier_ev": 1.831, "r2scan_gap_at_one_k_point_ev": 1.428}, "mean_of_all_stacks": {"electron_barrier_ev": -0.213, "hole_barrier_ev": 2.412, "percent_with_a_gap": 93.75}, "partly_crystallised": false, "strongest_bragg_peak_of_the_cations": 0.216, "closest_pair_across_without_hydrogen": {"atoms": "S–O", "angstrom": 2.78}, "hydrogens_on_no_anion": 0, "oxygens_with_two_or_more_hydrogens": 1, "quench_ps": 15.0, "structure_from_learned_potential": {"lattice_angstrom": [[10.97, 0.0, 0.0], [-5.485, 9.5, 0.0], [0.0, 0.0, 26.241]], "sites_fractional": [["W", 0.1815, 0.6688, 0.0552], ["S", 0.8489, 0.3363, 0.9963], ["S", 0.8479, 0.3358, 0.1143], ["W", 0.3489, 0.0014, 0.0542], ["S", 0.0149, 0.6687, 0.9956], ["S", 0.015, 0.6699, 0.1148], ["W", 0.1823, 0.1701, 0.0539], ["S", 0.8486, 0.8356, 0.9952], ["S", 0.8483, 0.8357, 0.114], ["W", 0.3487, 0.5034, 0.054], ["S", 0.0144, 0.1689, 0.995], ["S", 0.0154, 0.1687, 0.1138], ["W", 0.515, 0.8352, 0.0548], ["S", 0.181, 0.503, 0.9952], ["S", 0.1824, 0.5022, 0.1143], ["W", 0.5149, 0.3363, 0.0542], ["S", 0.1816, 0.0016, 0.9947], ["S", 0.1846, 0.0041, 0.1124], ["W", 0.6812, 0.6692, 0.0545], ["S", 0.3489, 0.3362, 0.9942], ["S", 0.3484, 0.3371, 0.1129], ["W", 0.8482, 0.0021, 0.0547], ["S", 0.5158, 0.67, 0.9948], ["S", 0.5149, 0.6687, 0.1144], ["W", 0.6812, 0.168, 0.0549], ["S", 0.3479, 0.8342, 0.9952], ["S", 0.3489, 0.8365, 0.1144], ["W", 0.8481, 0.5032, 0.0552], ["S", 0.514, 0.1676, 0.9957], ["S", 0.5143, 0.1692, 0.1136], ["W", 0.015, 0.8355, 0.0547], ["S", 0.6826, 0.5035, 0.9951], ["S", 0.6803, 0.5023, 0.1143], ["W", 0.0156, 0.3357, 0.0549], ["S", 0.6817, 0.0023, 0.9952], ["S", 0.6821, 0.0021, 0.1145], ["Ga", 0.217, 0.676, 0.3717], ["N", 0.6497, 0.4387, 0.6709], ["O", 0.3405, 0.2921, 0.3212], ["Ga", 0.7498, 0.1268, 0.5103], ["Ga", 0.047, 0.5741, 0.258], ["O", 0.8787, 0.0285, 0.5086], ["O", 0.9785, 0.8211, 0.7841], ["N", 0.0308, 0.923, 0.5978], ["O", 0.5125, 0.6561, 0.6735], ["Ga", 0.8999, 0.6364, 0.7928], ["O", 0.1089, 0.5471, 0.3211], ["O", 0.8919, 0.3691, 0.642], ["O", 0.8254, 0.9253, 0.3993], ["Ga", 0.3738, 0.8217, 0.2604], ["O", 0.8536, 0.746, 0.453], ["Ga", 0.5842, 0.4184, 0.4546], ["Ga", 0.7399, 0.7235, 0.3896], ["O", 0.8935, 0.3125, 0.5351], ["O", 0.2972, 0.0526, 0.3648], ["Ga", 0.4824, 0.153, 0.2343], ["Ga", 0.0191, 0.2493, 0.2476], ["Ga", 0.1619, 0.6794, 0.5596], ["O", 0.885, 0.1341, 0.6104], ["O", 0.5486, 0.8391, 0.2497], ["Ga", 0.1515, 0.9544, 0.7569], ["N", 0.0643, 0.0323, 0.7135], ["O", 0.7883, 0.7702, 0.2683], ["O", 0.2126, 0.384, 0.4923], ["O", 0.2273, 0.6695, 0.2237], ["O", 0.1538, 0.1638, 0.5495], ["O", 0.4203, 0.8759, 0.7176], ["Ga", 0.2256, 0.0731, 0.589], ["Ga", 0.7612, 0.2964, 0.4099], ["O", 0.5118, 0.2031, 0.729], ["O", 0.87, 0.063, 0.2438], ["O", 0.4124, 0.2541, 0.2078], ["Ga", 0.9251, 0.3654, 0.7676], ["O", 0.8573, 0.5855, 0.8578], ["O", 0.162, 0.5173, 0.5779], ["N", 0.6644, 0.164, 0.2293], ["O", 0.4214, 0.6481, 0.7766], ["Ga", 0.6901, 0.0255, 0.2657], ["O", 0.0612, 0.9924, 0.2045], ["Ga", 0.2135, 0.2089, 0.4822], ["N", 0.8479, 0.9824, 0.8107], ["O", 0.8241, 0.7686, 0.6977], ["N", 0.5829, 0.9684, 0.536], ["O", 0.8449, 0.5174, 0.2548], ["Ga", 0.7526, 0.3287, 0.2746], ["Ga", 0.8698, 0.6679, 0.2926], ["O", 0.1508, 0.3222, 0.636], ["Ga", 0.8499, 0.4982, 0.6702], ["O", 0.8299, 0.2017, 0.7263], ["Ga", 0.3123, 0.544, 0.5314], ["O", 0.6564, 0.2482, 0.5013], ["O", 0.3115, 0.3948, 0.7116], ["Ga", 0.9111, 0.7259, 0.576], ["O", 0.7433, 0.1299, 0.4355], ["Ga", 0.4963, 0.5502, 0.8091], ["O", 0.1648, 0.2354, 0.4119], ["O", 0.9776, 0.6284, 0.5355], ["O", 0.5837, 0.2936, 0.4037], ["Ga", 0.8157, 0.4306, 0.5176], ["Ga", 0.2544, 0.5131, 0.7429], ["N", 0.8585, 0.4891, 0.7458], ["O", 0.5621, 0.2644, 0.294], ["Ga", 0.6402, 0.3911, 0.748], ["Ga", 0.9254, 0.9396, 0.4591], ["O", 0.5982, 0.7307, 0.35], ["O", 0.3007, 0.3814, 0.8252], ["O", 0.2933, 0.8179, 0.6061], ["O", 0.8382, 0.6459, 0.3601], ["Ga", 0.4536, 0.8649, 0.4865], ["O", 0.3197, 0.1803, 0.6464], ["O", 0.8242, 0.4701, 0.446], ["O", 0.9622, 0.3764, 0.2433], ["O", 0.7009, 0.9224, 0.7299], ["O", 0.6618, 0.3059, 0.9037], ["Ga", 0.4481, 0.0293, 0.7601], ["O", 0.9587, 0.6649, 0.6363], ["Ga", 0.2085, 0.9176, 0.3099], ["O", 0.4041, 0.2675, 0.4774], ["O", 0.1515, 0.8402, 0.7007], ["Ga", 0.4852, 0.9905, 0.5895], ["O", 0.077, 0.9977, 0.3127], ["O", 0.6204, 0.5549, 0.7604], ["Ga", 0.9458, 0.948, 0.259], ["Ga", 0.3262, 0.4985, 0.646], ["Ga", 0.6733, 0.4735, 0.8698], ["N", 0.5872, 0.121, 0.6386], ["Ga", 0.5143, 0.2372, 0.6584], ["Ga", 0.7593, 0.0703, 0.7829], ["O", 0.3889, 0.987, 0.4602], ["O", 0.5246, 0.8339, 0.4265], ["O", 0.188, 0.2801, 0.2221], ["Ga", 0.4581, 0.231, 0.3516], ["Ga", 0.9405, 0.653, 0.4234], ["Ga", 0.9946, 0.3668, 0.3429], ["O", 0.5837, 0.0502, 0.8073], ["Ga", 0.6635, 0.2226, 0.8405], ["O", 0.551, 0.5377, 0.8726], ["O", 0.4667, 0.546, 0.2492], ["O", 0.4885, 0.626, 0.4952], ["O", 0.8383, 0.2565, 0.8249], ["O", 0.5778, 0.5511, 0.4135], ["O", 0.7441, 0.7201, 0.581], ["Ga", 0.005, 0.8549, 0.6674], ["O", 0.3193, 0.8211, 0.3263], ["Ga", 0.2627, 0.7764, 0.6754], ["Ga", 0.5233, 0.7829, 0.7238], ["O", 0.1078, 0.4278, 0.784], ["Ga", 0.5878, 0.7025, 0.2814], ["N", 0.1273, 0.753, 0.4081], ["Ga", 0.1841, 0.2135, 0.6847], ["O", 0.3751, 0.0688, 0.5603], ["Ga", 0.6841, 0.9732, 0.392], ["Ga", 0.1587, 0.1728, 0.3463], ["O", 0.2967, 0.9973, 0.7962], ["Ga", 0.6489, 0.6091, 0.6867], ["O", 0.6704, 0.0422, 0.332], ["O", 0.2928, 0.5683, 0.3997], ["Ga", 0.158, 0.3978, 0.4294], ["Ga", 0.0094, 0.339, 0.597], ["O", 0.9948, 0.3824, 0.4118], ["O", 0.1213, 0.009, 0.4608], ["O", 0.6622, 0.4848, 0.519], ["O", 0.2893, 0.7015, 0.5074], ["Ga", 0.3795, 0.359, 0.2529], ["O", 0.3393, 0.9724, 0.2504], ["O", 0.5999, 0.3376, 0.8164], ["O", 0.0526, 0.2486, 0.3178], ["Ga", 0.2253, 0.9406, 0.4263], ["Ga", 0.5913, 0.5955, 0.5467], ["Ga", 0.4661, 0.147, 0.5003], ["Ga", 0.7704, 0.1729, 0.658], ["Ga", 0.9587, 0.0422, 0.5727], ["O", 0.8144, 0.332, 0.3402], ["Ga", 0.875, 0.9128, 0.7498], ["O", 0.2425, 0.5984, 0.6832], ["O", 0.0613, 0.7573, 0.2759], ["O", 0.4173, 0.5183, 0.5835], ["Ga", 0.4771, 0.6451, 0.4224], ["H", 0.7114, 0.1827, 0.1946], ["H", 0.253, 0.6116, 0.2036], ["H", 0.1725, 0.1912, 0.2069], ["H", 0.125, 0.9563, 0.2077], ["H", 0.3089, 0.365, 0.8609], ["H", 0.9303, 0.0326, 0.8348], ["H", 0.7411, 0.3253, 0.9255], ["H", 0.2103, 0.3812, 0.8187]]}, "structure_after_r2scan": {"lattice_angstrom": [[10.97, 0.0, 0.0], [-5.485, 9.5, 0.0], [0.0, 0.0, 26.241]], "sites_fractional": [["W", 0.1874, 0.6661, 0.0537], ["S", 0.8555, 0.3334, 0.9947], ["S", 0.8547, 0.333, 0.1134], ["W", 0.3545, 0.9986, 0.0531], ["S", 0.0209, 0.6662, 0.9939], ["S", 0.0212, 0.6667, 0.1139], ["W", 0.1884, 0.1667, 0.053], ["S", 0.8547, 0.8331, 0.9935], ["S", 0.854, 0.8326, 0.1133], ["W", 0.355, 0.5004, 0.0526], ["S", 0.021, 0.1662, 0.9935], ["S", 0.0213, 0.1659, 0.1131], ["W", 0.5212, 0.8326, 0.0533], ["S", 0.1872, 0.4999, 0.9935], ["S", 0.1889, 0.4995, 0.1132], ["W", 0.5206, 0.3329, 0.0531], ["S", 0.1876, 0.999, 0.9932], ["S", 0.1902, 0.0004, 0.1121], ["W", 0.6877, 0.6669, 0.0534], ["S", 0.3547, 0.3332, 0.9928], ["S", 0.3547, 0.3348, 0.1121], ["W", 0.8545, 0.9993, 0.0534], ["S", 0.522, 0.6673, 0.9931], ["S", 0.5207, 0.6661, 0.1132], ["W", 0.6873, 0.1656, 0.0536], ["S", 0.3539, 0.8316, 0.9935], ["S", 0.3551, 0.833, 0.1133], ["W", 0.8545, 0.5004, 0.0539], ["S", 0.5196, 0.1643, 0.9941], ["S", 0.5201, 0.1659, 0.1129], ["W", 0.0211, 0.833, 0.0535], ["S", 0.6882, 0.5009, 0.9939], ["S", 0.6865, 0.4994, 0.1134], ["W", 0.0219, 0.3329, 0.0536], ["S", 0.6879, 0.9997, 0.9935], ["S", 0.6877, 0.9988, 0.1133], ["Ga", 0.2168, 0.676, 0.3728], ["N", 0.6476, 0.4409, 0.6702], ["O", 0.3385, 0.2916, 0.3213], ["Ga", 0.7479, 0.1286, 0.5107], ["Ga", 0.0471, 0.5731, 0.2595], ["O", 0.874, 0.0261, 0.5088], ["O", 0.9777, 0.8238, 0.7839], ["N", 0.0277, 0.9236, 0.5977], ["O", 0.5103, 0.6575, 0.6732], ["Ga", 0.8957, 0.6387, 0.7919], ["O", 0.1082, 0.5456, 0.3226], ["O", 0.8889, 0.3698, 0.6419], ["O", 0.8243, 0.9257, 0.3995], ["Ga", 0.3742, 0.8225, 0.262], ["O", 0.8528, 0.7467, 0.4533], ["Ga", 0.5833, 0.4168, 0.4555], ["Ga", 0.738, 0.7232, 0.3901], ["O", 0.8924, 0.3144, 0.5352], ["O", 0.2949, 0.0539, 0.3652], ["Ga", 0.4812, 0.1523, 0.2354], ["Ga", 0.0178, 0.2477, 0.249], ["Ga", 0.1599, 0.6803, 0.5598], ["O", 0.8816, 0.1346, 0.6101], ["O", 0.5482, 0.8391, 0.2504], ["Ga", 0.1505, 0.9568, 0.7567], ["N", 0.0619, 0.0343, 0.7135], ["O", 0.7874, 0.7696, 0.2683], ["O", 0.214, 0.3853, 0.4926], ["O", 0.2299, 0.6657, 0.2261], ["O", 0.1505, 0.1645, 0.5495], ["O", 0.4188, 0.8768, 0.717], ["Ga", 0.2225, 0.0745, 0.5892], ["Ga", 0.759, 0.2968, 0.4107], ["O", 0.5098, 0.2046, 0.7287], ["O", 0.8689, 0.0621, 0.2443], ["O", 0.4108, 0.2527, 0.2082], ["Ga", 0.9217, 0.3676, 0.7672], ["O", 0.8529, 0.5886, 0.857], ["O", 0.1589, 0.5178, 0.5777], ["N", 0.6632, 0.1635, 0.2297], ["O", 0.4194, 0.6497, 0.7764], ["Ga", 0.6897, 0.0255, 0.266], ["O", 0.0599, 0.9917, 0.2039], ["Ga", 0.2141, 0.2098, 0.4827], ["N", 0.8456, 0.9835, 0.8116], ["O", 0.8233, 0.7721, 0.6975], ["N", 0.5783, 0.9738, 0.5356], ["O", 0.8443, 0.5165, 0.2558], ["Ga", 0.7529, 0.3281, 0.2753], ["Ga", 0.8693, 0.6678, 0.2928], ["O", 0.1485, 0.3234, 0.6363], ["Ga", 0.8479, 0.4995, 0.6702], ["O", 0.8269, 0.2033, 0.7263], ["Ga", 0.3101, 0.5445, 0.5322], ["O", 0.6556, 0.2512, 0.5001], ["O", 0.3092, 0.3963, 0.7123], ["Ga", 0.9089, 0.7263, 0.5771], ["O", 0.7418, 0.1302, 0.4357], ["Ga", 0.4939, 0.5506, 0.8083], ["O", 0.1655, 0.2363, 0.4122], ["O", 0.9758, 0.63, 0.5357], ["O", 0.5824, 0.2942, 0.4036], ["Ga", 0.8154, 0.4327, 0.5181], ["Ga", 0.2519, 0.515, 0.7434], ["N", 0.8551, 0.4909, 0.7455], ["O", 0.5618, 0.2653, 0.2944], ["Ga", 0.6378, 0.3936, 0.7473], ["Ga", 0.9241, 0.9401, 0.4594], ["O", 0.5971, 0.7291, 0.3501], ["O", 0.2972, 0.3812, 0.8254], ["O", 0.2917, 0.817, 0.6062], ["O", 0.8352, 0.6447, 0.3603], ["Ga", 0.4518, 0.8644, 0.4865], ["O", 0.3175, 0.1825, 0.6463], ["O", 0.8229, 0.4715, 0.4462], ["O", 0.9616, 0.3751, 0.245], ["O", 0.6987, 0.9238, 0.7302], ["O", 0.6673, 0.3122, 0.9035], ["Ga", 0.4468, 0.0304, 0.7592], ["O", 0.9584, 0.6663, 0.6369], ["Ga", 0.2069, 0.9155, 0.3113], ["O", 0.4038, 0.2662, 0.4782], ["O", 0.1527, 0.8458, 0.7], ["Ga", 0.4797, 0.9898, 0.5902], ["O", 0.0756, 0.9968, 0.3125], ["O", 0.6203, 0.5584, 0.76], ["Ga", 0.9453, 0.9474, 0.2587], ["Ga", 0.3245, 0.4989, 0.6468], ["Ga", 0.6696, 0.4746, 0.8688], ["N", 0.5857, 0.1245, 0.6374], ["Ga", 0.5122, 0.2394, 0.6583], ["Ga", 0.7583, 0.0724, 0.7832], ["O", 0.3878, 0.9866, 0.4595], ["O", 0.525, 0.8334, 0.4271], ["O", 0.1873, 0.2821, 0.2225], ["Ga", 0.4566, 0.2314, 0.3517], ["Ga", 0.9382, 0.6534, 0.423], ["Ga", 0.9934, 0.3652, 0.3444], ["O", 0.5814, 0.0512, 0.8068], ["Ga", 0.6596, 0.2236, 0.8399], ["O", 0.547, 0.5383, 0.8722], ["O", 0.4612, 0.5458, 0.2504], ["O", 0.4881, 0.6285, 0.4967], ["O", 0.8353, 0.2595, 0.8247], ["O", 0.5769, 0.5511, 0.4151], ["O", 0.7392, 0.7141, 0.5842], ["Ga", 0.0039, 0.8584, 0.6677], ["O", 0.3193, 0.8215, 0.3277], ["Ga", 0.2598, 0.7766, 0.6756], ["Ga", 0.5218, 0.784, 0.7236], ["O", 0.1044, 0.4297, 0.784], ["Ga", 0.5874, 0.7026, 0.2817], ["N", 0.1244, 0.7555, 0.4062], ["Ga", 0.1825, 0.2151, 0.6851], ["O", 0.3691, 0.0664, 0.56], ["Ga", 0.6833, 0.9741, 0.3923], ["Ga", 0.1574, 0.1707, 0.347], ["O", 0.2959, 0.9981, 0.7958], ["Ga", 0.6498, 0.6132, 0.6852], ["O", 0.6678, 0.0411, 0.3322], ["O", 0.2924, 0.569, 0.4008], ["Ga", 0.1575, 0.3978, 0.43], ["Ga", 0.0071, 0.3398, 0.5977], ["O", 0.9937, 0.3827, 0.4133], ["O", 0.1197, 0.0092, 0.4612], ["O", 0.6616, 0.4854, 0.5199], ["O", 0.2873, 0.7022, 0.5075], ["Ga", 0.3779, 0.3585, 0.253], ["O", 0.3382, 0.9716, 0.2514], ["O", 0.5958, 0.3384, 0.8159], ["O", 0.0505, 0.2463, 0.3188], ["Ga", 0.2235, 0.9413, 0.4268], ["Ga", 0.5879, 0.5932, 0.5482], ["Ga", 0.4655, 0.1444, 0.5008], ["Ga", 0.7672, 0.1736, 0.6581], ["Ga", 0.9561, 0.0432, 0.5727], ["O", 0.8136, 0.3313, 0.3411], ["Ga", 0.8736, 0.9157, 0.7503], ["O", 0.2396, 0.5987, 0.6832], ["O", 0.061, 0.7553, 0.2771], ["O", 0.4133, 0.5152, 0.5841], ["Ga", 0.4761, 0.6443, 0.424], ["H", 0.7088, 0.1814, 0.1947], ["H", 0.2608, 0.6029, 0.213], ["H", 0.173, 0.1953, 0.2059], ["H", 0.1283, 0.9615, 0.208], ["H", 0.307, 0.3708, 0.8615], ["H", 0.9288, 0.0344, 0.8354], ["H", 0.7567, 0.3405, 0.9201], ["H", 0.207, 0.3812, 0.8188]]}, "definitions": "The barrier for holes is the channel's valence edge less the insulator's, and that for electrons is the insulator's conduction edge less the channel's. By our own rule, the glass's valence edge passes over one filled level for every 20 anions, which in oxides usually puts it 0.2 to 0.7 eV under the highest, and with nitrogen can put it further. Its conduction edge passes over up to as many empty levels that are spread over fewer than ten atoms.", "run_times": ["r²SCAN and HSE06 on the channel in our DFT code, 2 runs (3 to 12 atoms): 22 to 28 s each on 16 vCPUs (AMD EPYC, Intel Xeon).", "melt, quench and vibrations of the glass with PET-MAD, 6 runs (124 atoms): 2,705 to 3,780 s each on 4 vCPUs (AMD EPYC).", "r²SCAN relaxation of the glass in our DFT code, 6 runs (124 atoms): 162 to 2,187 s each on 16 vCPUs (AMD EPYC, Intel Xeon).", "levels of the glass in our DFT code, once with HSE06 and twice with dielectric-dependent PBE0, 6 runs (124 atoms): 413 to 1,172 s each on 16 vCPUs (AMD EPYC, Intel Xeon).", "melt and quench of the film with PET-MAD, 16 runs (150 atoms): 1,989 to 5,674 s each on 4 vCPUs (AMD EPYC).", "relaxation of the sheet on the film with PET-MAD and D3, 16 runs (186 atoms): 515 to 1,269 s each on 4 vCPUs (AMD EPYC).", "r²SCAN+rVV10 relaxation of the stack in our DFT code, 16 runs (186 atoms): 65 to 136 s each on 16 vCPUs (AMD EPYC, Intel Xeon)."]}